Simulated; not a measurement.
{"formula": "C12H18Mn3N4O18", "space_group": "P-1", "property": "magnetic ground state among collinear orders", "method": {"name": "r²SCAN+U+rVV10 (U = 1.7 eV on Mn)", "program": "dft", "known_error": "On oxides and halides with a U in our tests, it told rightly whether a magnet has a net moment or is an antiferromagnet in 158 of 184, missed measured ordered moments by 0.3 μB on average, and gave an order to 10 of 11 that really have none. Its competing phases and elements may have used one too. Put on one zero, their energies agreed within 0.13 meV per atom in nine of ten, but about one magnetic run in fifty ended in another state."}, "notes": ["The moments are spins alone, and a site's is that within a sphere whose radius is about 0.4 of its atom's shortest bond.", "A label such as Mn1 counts that element's sites, in the structure's order.", "In our tests on oxides of divalent Mn or Ni, the gap in r²SCAN with a U was mostly too narrow, by up to 1.8 eV."], "caution": "Some of these results are doubtful; see the notes after them.", "values": {"magnetic_order": "ferrimagnetic", "kind_of_order_is_decided_in_this_method": false, "net_moment_μB_per_formula_unit": 5.0, "magnetisation_T": 0.12, "site_moments_μB": {"Mn1": -4.22, "Mn2": 4.22}, "list_of_orders": [{"order": "spins opposed in all of the Mn1–Mn2 pairs at 3.77 Å, none of the Mn2–Mn2 pairs at 5.02 Å, none at 5.65 Å and all at 5.77 Å", "energy_meV_per_magnetic_atom": -2.3}, {"order": "spins opposed in all of the Mn1–Mn2 pairs at 3.77 Å, none of the Mn2–Mn2 pairs at 5.02 Å, all at 5.65 Å and none at 5.77 Å", "energy_meV_per_magnetic_atom": -2.3}, {"order": "spins opposed in all of the Mn1–Mn2 pairs at 3.77 Å, none of the Mn2–Mn2 pairs at 5.02 Å, all at 5.65 Å and all at 5.77 Å", "energy_meV_per_magnetic_atom": -2.3}, {"order": "the ground state's order (spins opposed in all of the Mn1–Mn2 pairs at 3.77 Å, none of the Mn2–Mn2 pairs at 5.02 Å, none at 5.65 Å and none at 5.77 Å)", "energy_meV_per_magnetic_atom": -2.2}, {"order": "parallel spins", "energy_meV_per_magnetic_atom": 0}]}, "structure": {"cell": {"a": 7.04, "b": 9.218, "c": 9.324, "alpha": 111.84, "beta": 109.05, "gamma": 99.14}, "sites": [["N", "2i", 0.1083, 0.187, 0.267], ["N", "2i", 0.1066, 0.2727, 0.54], ["H", "2i", 0.2812, 0.6894, 0.276], ["H", "2i", 0.3191, 0.8472, 0.4427], ["H", "2i", 0.3182, 0.876, 0.9518], ["H", "2i", 0.3159, 0.5999, 0.4971], ["H", "2i", 0.3078, 0.9902, 0.6675], ["H", "2i", 0.4208, 0.0232, 0.1388], ["H", "2i", 0.4929, 0.2714, 0.9786], ["H", "2i", 0.5326, 1.057, 0.6779], ["H", "2i", 0.4614, 0.6267, 0.1141], ["Mn", "1a", 0, 0, 0], ["Mn", "2i", 0.0927, 0.2495, 0.7736], ["C", "2i", 0.0556, 0.1522, 0.3814], ["C", "2i", 0.1956, 0.3436, 0.306], ["C", "2i", 0.1972, 0.4283, 0.5776], ["C", "2i", 0.2214, 0.3727, 0.1629], ["C", "2i", 0.2462, 0.4723, 0.4637], ["C", "2i", 0.2362, 0.5567, 0.7526], ["O", "2i", 0.0505, 0.9937, 0.6638], ["O", "2i", 0.1228, 0.2509, 0.0153], ["O", "2i", 0.163, 0.5062, 0.8384], ["O", "2i", 0.2526, 0.7952, 0.3156], ["O", "2i", 0.3052, 0.979, 0.0257], ["O", "2i", 0.3385, 0.7027, 0.8001], ["O", "2i", 0.3328, 0.5107, 0.1978], ["O", "2i", 0.4264, 0.9559, 0.6493], ["O", "2i", 0.4339, 0.2807, 0.8734]], "relaxed_in": "r²SCAN+U+rVV10 (U = 1.7 eV on Mn)", "starting_structure": "a measured one from the Crystallography Open Database"}, "ground_state": {"method": "r²SCAN+U+rVV10", "program": "dft", "energy_above_hull_meV_per_atom": 115}, "notes_on_the_results": {"notes": ["By their coarse meshes of k-points, the list's energies can be several meV off.", "Its volume ends 7% smaller and its cell's a ends 6% shorter than in the measured structure from which it began. The calculation leaves out thermal and zero-point expansion.", "The magnetic order is undecided, since the lowest states are too close to rank with confidence. One of them has opposed spins and no net moment, and the values are for another. Spins are opposed in all of the Mn1–Mn2 pairs at 3.77 Å and in none of the Mn2–Mn2 pairs at 5.02 Å.", "No state is clearly lower than this one, of those found from 22 collinear starts. The list's distances and energies, per Mn, are from rougher runs with fewer k-points, on the structure relaxed from parallel spins. With the two compared states relaxed and with the full k-points, this state lies 2.2 meV per Mn below parallel spins. The gap depends on the order: in r²SCAN+U+rVV10 and on the same k-points, another state, with opposed spins and no net moment, has a gap that is 0.09 eV wider. The list leaves out further states, from −2.1 up."]}}